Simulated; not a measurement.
{"formula": "ScTi2Sn", "space_group": "Cmcm", "property": "magnetic ground state among collinear orders", "method": {"name": "r²SCAN", "program": "dft", "known_error": "On metals with no moment on V to Ni or in an f shell in our tests, it told rightly whether a magnet has a net moment or is an antiferromagnet in 4 of 7, gave moments to 7 of 18 that have no magnetic order, and made weak magnets' moments several times too large. Its competing phases and elements may have used any of our builds. Put on one zero, their energies agreed within 0.13 meV per atom in nine of ten, but about one magnetic run in fifty ended in another state."}, "notes": ["The values leave out spin–orbit coupling."], "values": {"magnetic_order": "none", "kind_of_order_is_decided_in_this_method": true, "net_moment_μB_per_formula_unit": 0.0}, "structure": {"cell": {"a": 4.087, "b": 19.675, "c": 4.085}, "sites": [["Sc", "4c", 0, 0.188, 0.25], ["Ti", "4c", 0, 0.5492, 0.25], ["Ti", "4c", 0, 0.9494, 0.25], ["Sn", "4c", 0, 0.3409, 0.25]], "relaxed_in": "r²SCAN", "starting_structure": "a calculated one from the Alexandria database"}, "ground_state": {"method": "r²SCAN", "program": "dft", "energy_above_hull_meV_per_atom": 0}, "notes_on_the_results": {"notes": ["No lower state came from starting with parallel or opposed spins."]}}